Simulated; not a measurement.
{"what": "The least recoil energy that knocks GaF off a surface, as in sputtering and in the ion step of plasma atomic layer etching", "surface": "bare amorphous InGaZnO₄, then modified (added HF: 7 in the cell, or 6.0 per nm²)", "kick": "It's given to the group GaF, led by its Ga, with ligands that it shared with its neighbours, along the outward normal. All its atoms get the same velocity, whereas a real collision usually hits one. Of a recoil of the Ga alone, only 79% would be the motion of the group as a whole, so its threshold could be quite different.", "series": "Other records change the material, its ending, the modifier, its coverage, the kicked atoms or the angle.", "method": "Born–Oppenheimer molecular dynamics in plane-wave PAW DFT, with r²SCAN in VASP, a cutoff of 400 eV and no dipole correction. It has Γ alone, Gaussian smearing of 0.08 eV, whose free energy it follows, and the PAW files F, Ga_d, H, In_d, O and Zn.", "search": "The kicked atoms are given one common velocity, and the rest start still, at 0 K. Velocity Verlet moves them on VASP's forces, with no thermostat and a time step that keeps each move under about 0.1 Å. As bonds stretch, the electrons are solved again from spin-polarised starts, and a lower state is taken. A trial near the threshold then goes back to about where that state became the lower. The energy that it still gains is added to the outward motion of the kicked atoms and their ligands. A trial ends once the leading atom has turned back, or has come clear, with whatever it carries, by 2.5 Å more than the covalent radii's sum and at least 4 Å, or by 0.8 Å less once it's over the whole slab and pulled by under 0.2 eV/Å. One that does neither in 1.6 ps or 700 steps, or that nears the slab's next image, counts as not leaving. One that is clear counts as leaving if it has energy to spare. That is its kinetic energy along the normal, less the binding that remains and the numerical drift of the total energy, of which a hot molecule, or one with atoms that weren't kicked, is charged only its rise's share. The binding comes from the slab and the fragment calculated apart, each neutral and as it stands. Kicks are tried until one that takes it off and one that doesn't lie within 6%. That assumes that a stronger kick never does less, which can fail where the atom runs into others or can take them with it. Where that seemed likely, a weaker kick was tried too.", "limits": "This is one site and one direction, and counts only the first flight. What leaves is taken to be neutral, and the electrons stay in their lowest state that was found. Their total spin is free to change, which a real flight may be too quick for, and would then cost more. There are no vibrations, which would spread the threshold, and no spin–orbit coupling, which would lower it for a heavy open-shell atom. It isn't the ion energy at which sputtering begins, since an ion passes on only part of its energy, and that has to be turned outwards.", "check_against_measurements": "Three thresholds in r²SCAN were checked against electron-beam damage. A threshold's largest part is the energy to free an atom, which was checked by 24 elements' cohesive energies, without zero-point or spin–orbit terms. In r²SCAN those are a mean of 0.36 eV (6%) off, and the differences between elements 0.51 eV (25%), of which 94% have the right sign. The three thresholds meet the marks that were set beforehand, and those differences miss theirs, of 20%. Neither check has a surface of this sort, so it's unchecked.", "slab": "Ga₁₂In₁₂Zn₁₂F₇H₁₃O₅₁, over 116 Å². The slab was cut from a glass that the learned potential PET-MAD-S 1.6 quenched from the melt, and that r²SCAN+rVV10 relaxed to zero stress. Its lower part is held, and carries three split water molecules. That potential placed the water, and annealed the slab, and r²SCAN+rVV10 then chose among several forms. Of the surface before its modification: This is one patch of 1.2 nm² of one glass, whose sites differ from each other and from other patches'. The modified layer is the lowest, in r²SCAN+rVV10 in our DFT code, of those that learned potentials proposed after 10,129 trial structures. A plasma leaves a layer that is less ordered, and often thicker. Its lattice is r²SCAN+rVV10's, from our DFT code. Its free atoms were relaxed in r²SCAN in VASP, to a largest force of 0.04 eV/Å.", "threshold_in_r²SCAN": {"eV": 20.8, "between_eV": [20.72, 21.86], "found": "where the spare energy vanishes, by interpolation", "the_Ga_leaves_just_above_it_as": "GaF₂(OH)"}, "the_kicked_atoms": {"about": "In r²SCAN, before the kick. Bonds are judged by distance, up to 1.25 times the covalent radii's sum, but none is counted between a compound's cations, and only one for an H on a non-metal. Bader's charges scatter by about 0.1 e between like atoms.", "kicked_mass_Da": 88.7, "depth_of_the_Ga_under_the_highest_atom_Å": 3.09, "bonds_to_the_rest_Å": {"Ga–O": [1.84, 1.89, 1.95], "Ga–F": [2.06], "F–Zn": [1.98]}, "bonds_within_the_group_Å": {"Ga–F": [1.88]}, "in_the_way": "Going straight, a kicked Ga would pass 1.59 Å from F 102. They're 2.06 Å apart at rest, and their covalent radii sum to 1.79. That atom is carried off too.", "Bader_charges_e": {"the_kicked_Ga": 2.01, "the_whole_group": 1.25, "mean_of_the_atoms_that_hold_it": {"F": -0.76, "O": -1.27, "Zn": 1.41}}, "the_slab's_gap_on_these_k_points_eV": 2.27}, "frozen_removal_energy": {"about": "The energy to take the kicked atoms far away with every atom frozen, theirs and the slab's, as single points on the r²SCAN structure. The slab and the free atoms are each neutral, and each the lowest that a few starting spins led to. The other methods start from r²SCAN's electronic states, and only rVV10 has long-range dispersion. Nothing relaxes, so it's more than a desorption energy.", "eV": {"r²SCAN": 9.78, "r²SCAN+rVV10": 10.12, "PBEsol": 9.36, "RPBE": 7.44, "HSE06": 9.67}, "the_methods": "agree that it costs energy", "spread_eV": 2.68, "spread_%_of_r²SCAN's": 27.4, "moments_in_r²SCAN_μB": {"free GaF": 0, "the slab that is left": 2.0}}, "trials_in_r²SCAN": [{"kick_eV": 13.99, "outcome": "the Ga turned back", "after_fs": 226, "steps_calculated": 151, "highest_rise_of_the_group's_centre_Å": 3.32, "drift_of_the_total_energy_%_of_the_kick": 3.8}, {"kick_eV": 17.49, "outcome": "the Ga turned back", "after_fs": 390, "steps_calculated": 266, "highest_rise_of_the_group's_centre_Å": 6.1, "drift_of_the_total_energy_%_of_the_kick": 5.5}, {"kick_eV": 20.72, "outcome": "GaF₂(OH) comes clear, but would fall back", "after_fs": 547, "steps_calculated": 425, "highest_rise_of_the_group's_centre_Å": 8.14, "binding_that_remains_eV": 0.02, "spare_eV": -0.26, "gained_by_changes_of_spin_state_eV": 0.04, "drift_of_the_total_energy_%_of_the_kick": 5.6}, {"kick_eV": 21.86, "outcome": "GaF₂(OH) leaves", "after_fs": 295, "steps_calculated": 205, "highest_rise_of_the_group's_centre_Å": 8.92, "kinetic_energy_along_the_normal_eV": 3.13, "binding_that_remains_eV": 0.23, "spare_eV": 2.6, "gained_by_changes_of_spin_state_eV": 0.03, "drift_of_the_total_energy_%_of_the_kick": 2.9}], "the_slowest_flight_that_left": {"about": "In r²SCAN, after the kick of 21.86 eV. The rise, the kinetic energy and the pull are along the normal, for the centre of mass of the kicked atoms with any ligands that hung on them, less any that have broken away. Their moment is that within the PAW spheres, which hold only part of it.", "columns": ["fs", "rise_Å", "kinetic_energy_eV", "the_cell's_potential_energy_eV", "pull_back_eV_per_Å", "moment_μB"], "rows": [[7.88, 0.54, 20.45, 1.38, 4.82, 0.0], [16.16, 1.07, 17.38, 3.69, 6.07, 0.0], [23.57, 1.51, 14.86, 5.17, 5.52, 0.0], [34.07, 2.07, 11.75, 7.34, 5.39, 0.0], [43.07, 2.5, 9.51, 8.82, 4.68, 0.19], [55.07, 3.01, 7.4, 10.13, 3.8, 0.32], [68.57, 3.52, 5.52, 10.96, 3.75, 0.23], [85.07, 4.04, 3.73, 11.33, 2.54, 0.0], [103.07, 4.53, 3.4, 11.04, -0.02, 0.0], [121.07, 5.02, 3.35, 11.79, -0.11, 0.0], [139.07, 5.5, 3.24, 11.85, 0.48, 0.0], [158.57, 6.02, 3.49, 11.72, -1.79, 0.0], [176.57, 6.53, 3.6, 11.52, 2.74, 0.0], [196.07, 7.0, 1.87, 11.58, 2.97, 0.0], [222.7, 7.52, 1.79, 11.94, 0.98, 0.0], [250.23, 8.01, 1.35, 12.6, -1.85, 0.0], [275.31, 8.52, 2.05, 12.75, 1.72, 0.0]], "hardest_pull_eV_per_Å": 6.16, "at_a_rise_of_Å": 0.98, "as_GaF₂(OH)_comes_clear": {"angle_from_the_normal_deg": 28, "kinetic_energy_of_its_sideways_motion_eV": 0.86, "kinetic_energy_of_its_rotation_and_vibration_eV": 0.96, "kinetic_energy_of_the_slab_eV": 3.78, "largest_move_of_an_atom_of_the_slab_Å": 3.97}}, "tests_of_the_method": {"The frozen removal energy in r²SCAN on a shifted 2×2 mesh": {"eV": 9.79, "difference_eV": 0.01, "difference_%": 0.2}}, "structure": {"about": "In Å, with atoms counted from 0.", "cell": [[10.829, 0.0, 0.0], [0.318, 10.751, 0.0], [0.0, 0.0, 26.1]], "symbols": ["O", "O", "Zn", "Zn", "O", "In", "In", "O", "O", "O", "Zn", "O", "O", "In", "Ga", "Ga", "O", "O", "O", "O", "O", "Zn", "O", "In", "In", "O", "O", "O", "O", "In", "O", "In", "Zn", "O", "Ga", "Zn", "In", "O", "Zn", "O", "O", "H", "H", "O", "H", "H", "O", "H", "H", "In", "O", "O", "O", "O", "Ga", "O", "O", "Zn", "O", "O", "Ga", "O", "O", "O", "O", "Ga", "Ga", "In", "Zn", "O", "Zn", "In", "In", "Ga", "O", "O", "O", "Zn", "O", "O", "O", "O", "H", "H", "H", "F", "F", "H", "F", "H", "F", "O", "O", "Ga", "Zn", "O", "O", "O", "Ga", "Ga", "Ga", "H", "F", "F", "O", "F", "H"], "positions": [[8.868, 9.608, 3.05], [4.489, 2.702, 5.114], [3.717, 7.121, 3.902], [6.086, 3.032, 4.03], [6.423, 4.947, 3.963], [3.377, 4.463, 5.578], [2.622, 1.39, 5.402], [1.716, 3.176, 5.243], [3.888, 10.652, 4.162], [0.259, 7.92, 5.051], [0.766, 6.134, 4.088], [2.601, 5.678, 4.016], [10.501, 5.272, 5.447], [7.698, 0.346, 4.124], [4.83, 9.322, 5.173], [9.493, 8.29, 4.071], [5.386, 7.717, 4.442], [3.435, 8.628, 6.243], [8.09, 4.944, 6.619], [6.345, 10.305, 5.376], [8.415, 7.617, 5.45], [1.709, 9.127, 5.236], [9.246, 10.39, 5.787], [6.727, 6.307, 5.645], [10.23, 7.105, 6.838], [7.258, 2.042, 5.269], [2.184, 5.177, 7.183], [3.678, 0.929, 7.12], [9.913, 2.411, 6.734], [0.573, 3.853, 6.89], [4.987, 5.459, 6.582], [7.68, 9.351, 6.783], [4.381, 7.154, 7.381], [0.994, 0.127, 5.881], [10.218, 0.599, 6.681], [8.079, 2.971, 6.749], [5.629, 1.426, 6.6], [6.286, 7.765, 7.385], [2.419, 8.978, 7.968], [6.467, 2.804, 7.964], [10.09, 6.826, 2.95], [9.985, 6.903, 2.0], [9.552, 5.044, 5.396], [6.706, 1.677, 2.732], [6.159, 1.301, 2.038], [6.772, 5.285, 3.134], [2.513, 8.651, 3.381], [1.832, 8.44, 2.737], [3.297, 10.146, 3.561], [2.275, 5.557, 9.243], [0.593, 8.456, 7.843], [3.23, 7.406, 8.866], [10.457, 5.487, 8.203], [7.173, 5.72, 9.244], [10.265, 9.221, 9.065], [8.78, 8.242, 8.35], [6.556, 0.075, 8.056], [5.688, 4.583, 8.281], [2.764, 10.293, 9.371], [1.361, 2.286, 8.372], [2.874, 1.252, 8.757], [9.911, 0.207, 8.438], [4.194, 4.731, 9.57], [4.259, 1.774, 9.873], [8.831, 3.416, 9.436], [8.703, 5.023, 8.474], [7.124, 7.612, 9.231], [6.502, 1.268, 9.729], [3.881, 8.677, 10.221], [2.626, 8.703, 11.716], [9.613, 1.201, 12.447], [1.569, 2.658, 12.314], [10.346, 1.994, 9.411], [4.572, 3.377, 10.719], [0.311, 1.395, 11.214], [6.455, 10.808, 11.539], [1.46, 6.469, 11.01], [1.699, 10.377, 11.11], [3.514, 3.57, 12.275], [6.384, 3.068, 10.917], [5.719, 8.319, 10.235], [0.769, 4.502, 13.136], [5.621, 11.105, 11.942], [1.829, 7.357, 11.32], [3.25, 8.809, 12.461], [1.222, 3.987, 10.494], [2.639, 0.864, 12.272], [3.454, 4.494, 12.556], [8.498, 1.038, 10.59], [0.135, 4.184, 13.8], [0.242, 1.969, 13.815], [8.088, 8.121, 11.036], [9.968, 7.076, 12.997], [7.977, 3.972, 11.103], [-1.028, 8.836, 12.162], [8.985, -0.401, 13.232], [9.226, 5.395, 11.187], [10.894, 9.329, 10.734], [8.251, 6.679, 12.278], [6.48, 8.946, 11.839], [10.876, 5.788, 11.972], [8.999, -0.49, 14.19], [7.019, 5.247, 12.405], [8.789, 2.996, 12.492], [7.157, 7.862, 13.345], [4.917, 9.039, 12.863], [6.426, 7.565, 13.902]], "held_atoms": [0, 1, 2, 3, 4, 5, 6, 7, 8, 9, 10, 11, 12, 13, 14, 15, 16, 17, 18, 19, 20, 21, 22, 23, 24, 25, 26, 27, 28, 29, 30, 31, 32, 33, 34, 35, 36, 37, 38, 39, 40, 41, 42, 43, 44, 45, 46, 47, 48], "kicked_atoms": [93, 103], "direction_of_the_kick": [0, 0, 1], "moves_of_over_0.2_Å_by_the_end_of_the_trial_at_21.86_eV": {"O 51": [0.18, 0.05, 0.11], "O 53": [0.22, 0.06, 0.02], "O 56": [0.26, 0.01, 0.05], "Zn 57": [0.07, 0.11, 0.16], "O 59": [0.05, 0.01, 0.24], "O 62": [-0.1, -0.32, -0.04], "O 63": [0.08, -0.61, -0.08], "In 67": [0.61, 0.21, -0.04], "Zn 68": [0.35, 0.25, -0.04], "O 69": [0.24, -0.24, -0.07], "Zn 70": [0.34, -1.02, -0.18], "In 71": [-0.17, -0.51, 0.68], "In 72": [0.15, 0.04, 0.39], "Ga 73": [-0.11, -0.52, -0.19], "O 74": [0.48, -0.3, 0.06], "O 75": [0.36, -0.4, 0.02], "Zn 77": [0.09, -0.39, 0.18], "O 78": [-0.13, -0.64, 0.05], "O 79": [-0.11, -0.38, 0.2], "O 80": [0.29, -0.22, 0.32], "O 81": [0.28, -0.37, 0.93], "H 82": [1.39, 0.1, 0.14], "H 83": [0.16, -0.28, 0.02], "H 84": [0.17, -0.33, 0.0], "F 85": [-1.02, -0.2, 1.17], "F 86": [-0.61, -0.6, 1.09], "H 87": [0.49, -1.13, 0.42], "F 88": [0.28, 0.02, 0.42], "H 89": [0.32, 0.01, 1.04], "F 90": [-0.69, -0.39, -0.11], "O 91": [-0.36, -0.8, 2.02], "O 92": [0.18, -0.72, 0.04], "Ga 93": [-1.16, 2.51, 8.89], "Zn 94": [0.07, -0.74, 0.19], "O 95": [0.45, -0.77, 0.19], "O 96": [-1.33, 1.48, 7.53], "O 97": [-0.46, -0.09, 0.07], "Ga 98": [0.19, -0.63, 1.81], "Ga 99": [0.19, -0.24, 0.47], "Ga 100": [0.53, -0.5, 0.68], "H 101": [0.49, -0.68, 0.19], "F 102": [-1.94, 0.93, 8.53], "F 103": [-1.29, 3.05, 9.03], "O 104": [2.16, -2.69, 1.97], "F 105": [0.13, -0.42, 0.3], "H 106": [1.47, -0.94, 3.93]}}, "run_times": ["r²SCAN relaxation in VASP (107 atoms): 946 s on 32 vCPUs (Intel Xeon).", "single point in VASP (r²SCAN), 6 runs (102 to 107 atoms): 107 to 1,283 s each on 32 vCPUs (AMD EPYC, Intel Xeon).", "single points of a free atom or molecule in VASP, in several spin states (r²SCAN), 3 runs (2 to 5 atoms): 81 to 123 s each on 16 vCPUs (AMD EPYC).", "a leg of a r²SCAN trajectory in VASP, 22 runs (107 atoms): 419 to 4,987 s each on 32 vCPUs (AMD EPYC, Intel Xeon).", "single points in VASP (r²SCAN, r²SCAN+rVV10, PBEsol, RPBE), 2 runs (105 to 107 atoms): 184 to 820 s each on 32 vCPUs (AMD EPYC, Intel Xeon).", "single points of a free atom or molecule in VASP, in several spin states (r²SCAN, r²SCAN+rVV10, PBEsol, RPBE) (2 atoms): 87 s on 16 vCPUs (Intel Xeon).", "r²SCAN single point in VASP, with Bader's charges by critic2 (107 atoms): 149 s on 32 vCPUs (AMD EPYC).", "single points in VASP (r²SCAN, HSE06), 2 runs (105 to 107 atoms): 709 to 1,466 s each on 32 vCPUs (AMD EPYC, Intel Xeon).", "single points of a free atom or molecule in VASP, in several spin states (r²SCAN, HSE06) (2 atoms): 193 s on 16 vCPUs (AMD EPYC)."]}